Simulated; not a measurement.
{"film": "amorphous In–Ga–Zn oxide (In:Ga:Zn = 3:2:1)", "defect": "an oxygen vacancy", "method": "Plane-wave PAW DFT in VASP 6.6.1, with the potentials In_d, Ga_d_GW, Zn, O and H, at 450 eV, in a periodic amorphous cell of about 72 metal atoms, made self-consistent at the one k-point (¼, ¼, ¼). Each run begins with a rough one in PBEsol, which in a charged cell gives a BRMIX warning, as it starts from neutral atoms. Every run is a single point at a structure that r²SCAN relaxed in our DFT code, in a cell that a learned potential had quenched. A defect's structure is a minimum from a search about one site. It needn't be the lowest there, nor its charge the stable one. The cell has one defect for about 100 O, and a uniform background cancels any charge. Its O are matched to the perfect film's by the least movement, which also names any vacant site, and a distance from the defect is from the nearest of that site and its H. The O K edge is the absorption of X-rays by one O's 1s electron, in the dipole approximation, as the mean of three polarisations. The cell is made self-consistent, without spin, with a whole 1s electron or half of one taken from that O and from the cell, in the meta-GGA r²SCAN or LAK. With that density held, the empty levels are found at four special k-points. A line's energy is its level, plus the cost in total energy of the whole hole in the same functional, plus one constant for each method, which puts crystalline ZnO's highest peak at 537.6 eV, the median of seven published spectra, which span 1.1 eV. Lines are Gaussians, 1 eV wide at half height, and there are no vibrations or excitations of a second electron. Everything is for 528 to 548 eV. The edge is where the cross-section first reaches 0.25 Mb, the mean energy is weighted by it, and a peak is a maximum that stands out by 3% of the highest. An initial-state shift is the depth of r²SCAN's 1s level with no hole, less the mean in the perfect cell. For that, the levels of the half of the atoms that lie furthest from the defect are aligned with the perfect cell's. The O is the hydroxyl's, or at a vacancy the one within 4 Å whose level the vacancy changes most, up or down. It's compared with the O at the same site of the perfect film. A film's spectrum would be the mean over all its O. The initial-state shifts aren't corrected for the charged defect's periodic images or background. In, Ga and Zn count as bonded to O within 2.65, 2.35 and 2.5 Å, and to H within 2.45, 2.2 and 2.25, and H to O within 1.3.", "film's_making": "The film is modelled by 8 cubic, periodic and stoichiometric cells of 174 atoms, with no surface and no hydrogen of their own. A learned potential cooled each from a melt, at 10 K/ps from 1,900 to 700 K, at no pressure. r²SCAN relaxed the cells to zero pressure, though a cube keeps a shear stress of about 1 GPa, and aged them: it put a vacancy (neutral, and +2) or a proton at each O, or a hydride beside each metal atom, relaxed, undid that and relaxed again, and kept any form that was over 0.04 eV lower with no O–O or metal–metal bond. A wider search can still find lower ones. A sputtered or ALD film isn't made so, and its structure may differ.", "known_errors": "At three sites in r²SCAN with a whole hole, a 3×3×3 mesh in place of the four k-points changed the cross-section by 1% on average, and moved the edge and peaks by at most 0.1 eV, though a faint peak can come or go. No larger cell was tried, and no second code has repeated a spectrum.", "lab_check": "Six measured peaks of crystalline β-Ga₂O₃, In₂O₃ and Mg(OH)₂ were compared with our nearest ones. On the scale that we had fixed beforehand, from the highest peaks of ZnO and MgO, r²SCAN's with a whole hole were 1.0 eV off on average, or 30% of the peaks' spacing, which misses our bar of 15%. That matched different peaks of MgO, so after seeing the spectra we set the scale here on ZnO alone. On it the miss is 0.5 eV (15%) with a whole hole in either functional, which is no fresh test. Half a hole does as well on the oxides, but gives no separate first peak in the hydroxide. The heights weren't checked, and we found no measured spectrum of a film like these or of a defect.", "series": "O K edges: oxygen vacancies in amorphous In–Ga–Zn oxide (In:Ga:Zn = 3:2:1)", "cell": {"name": "cell 3, site 121", "atoms_with_no_defect": "In36 Ga24 Zn12 O102", "side_Å": 12.99, "film's_density_g/cm³": 6.15}, "charge": "+2", "metals_about_the_vacant_site_in_the_perfect_film": "InGa2", "atoms_within_4_Å_of_the_defect_or_described_below,_by_their_numbers_in_this_cell,_xyz_in_Å": "the vacant site: 0.00 0.00 0.00; O 133: 0.56 0.02 1.68; In 24: 0.49 -1.77 0.40; O 162: -1.04 -1.62 -1.03; Ga 45: -1.00 0.95 1.73; O 154: -0.80 2.32 0.45; Ga 37: -1.47 -0.31 -2.21; O 141: 2.00 -1.90 -1.27; O 110: 0.10 0.10 -3.09; O 87: -1.17 -2.47 1.62; O 157: -2.25 1.29 -1.87; O 84: -2.51 -0.12 1.98; Ga 47: 1.44 -1.13 -2.87; O 75: 2.42 2.39 -0.48; O 163: 2.22 -2.09 1.67; Ga 55: -1.77 2.83 -1.06; Ga 46: 2.48 2.24 1.35; Ga 38: -2.80 -2.29 0.74; In 28: 1.66 -0.75 3.40; O 138: -3.70 -1.22 -0.49; O 144: 3.68 0.77 1.17; O 142: 0.56 -3.90 -0.40; O 101: 2.94 0.13 -2.66; O 85: -1.22 2.22 3.08", "about_this_form": ["The film doesn't go back once this defect is undone, so its changes include a lasting rearrangement."], "O": "atom 84", "is": "the most changed O within 4 Å", "neighbours_(and_how_many_O_each_metal_has)": "Ga at 1.87 Å (4 O), Zn at 1.95 Å (4 O), In at 2.07 Å (4 O)", "from_the_defect_Å": 3.2, "in_the_perfect_film": "Ga at 1.94 Å (5 O), Zn at 1.94 Å (4 O), In at 2.03 Å (5 O)", "moved_from_there_Å": 0.49, "initial-state_shift_in_r²SCAN_eV": 0.57, "of_which_the_change_from_the_perfect_film_eV": 0.71, "absorption_in_the_perfect_film": {"cross-section_in_Mb_at_every_0.5_eV_from_528_eV": {"r²SCAN, whole hole": "0.00 0.00 0.00 0.00 0.01 0.03 0.11 0.25 0.40 0.54 0.68 0.87 1.12 1.16 0.94 0.64 0.58 0.66 0.66 0.59 0.61 0.62 0.54 0.47 0.42 0.38 0.34 0.32 0.35 0.38 0.39 0.41 0.43 0.45 0.46 0.47 0.50 0.51 0.52 0.55 0.58", "r²SCAN, half a hole": "0.00 0.00 0.00 0.00 0.02 0.05 0.10 0.22 0.39 0.60 0.75 0.82 0.93 1.16 1.17 0.88 0.77 0.83 0.80 0.77 0.81 0.78 0.69 0.60 0.53 0.46 0.38 0.37 0.41 0.43 0.45 0.46 0.47 0.50 0.53 0.56 0.57 0.57 0.58 0.60 0.68", "LAK, whole hole": "0.00 0.00 0.00 0.00 0.01 0.05 0.14 0.27 0.40 0.54 0.69 0.89 1.12 1.09 0.85 0.63 0.60 0.65 0.63 0.57 0.58 0.58 0.52 0.46 0.40 0.36 0.32 0.31 0.33 0.36 0.38 0.40 0.42 0.44 0.44 0.45 0.49 0.50 0.52 0.56 0.59"}, "peaks_in_eV_(and_Mb)": {"r²SCAN, whole hole": "534.3 (1.18), 536.8 (0.68), 538.3 (0.63)", "r²SCAN, half a hole": "534.7 (1.23), 536.6 (0.84), 538.1 (0.82)", "LAK, whole hole": "534.2 (1.14), 536.6 (0.65)"}, "edge_eV": {"r²SCAN, whole hole": 531.51, "r²SCAN, half a hole": 531.6, "LAK, whole hole": 531.44}, "mean_energy_eV": {"r²SCAN, whole hole": 538.8, "r²SCAN, half a hole": 538.92, "LAK, whole hole": 538.77}}, "absorption_with_the_defect": {"cross-section_in_Mb_at_every_0.5_eV_from_528_eV": {"r²SCAN, whole hole": "0.00 0.00 0.00 0.00 0.00 0.00 0.02 0.07 0.15 0.31 0.61 1.02 1.36 1.34 1.10 0.95 0.83 0.77 0.79 0.73 0.60 0.52 0.47 0.42 0.37 0.35 0.37 0.36 0.32 0.31 0.37 0.41 0.42 0.44 0.44 0.39 0.35 0.34 0.37 0.40 0.40", "r²SCAN, half a hole": "0.00 0.00 0.00 0.00 0.00 0.01 0.03 0.08 0.16 0.32 0.50 0.77 1.12 1.24 1.30 1.30 1.13 1.04 1.02 0.92 0.79 0.71 0.66 0.55 0.50 0.51 0.50 0.42 0.35 0.37 0.41 0.45 0.51 0.54 0.49 0.43 0.40 0.40 0.44 0.44 0.41", "LAK, whole hole": "0.00 0.00 0.00 0.00 0.00 0.00 0.03 0.08 0.17 0.36 0.73 1.13 1.30 1.17 0.99 0.91 0.84 0.77 0.75 0.67 0.56 0.48 0.43 0.39 0.35 0.34 0.36 0.36 0.32 0.31 0.37 0.41 0.41 0.43 0.42 0.38 0.34 0.33 0.36 0.39 0.39"}, "peaks_in_eV_(and_Mb)": {"r²SCAN, whole hole": "534.2 (1.40), 544.7 (0.45)", "r²SCAN, half a hole": "535.3 (1.32), 544.4 (0.54), 547.3 (0.45)", "LAK, whole hole": "534.0 (1.30), 544.7 (0.43)"}, "edge_eV": {"r²SCAN, whole hole": 532.35, "r²SCAN, half a hole": 532.3, "LAK, whole hole": 532.27}, "mean_energy_eV": {"r²SCAN, whole hole": 538.43, "r²SCAN, half a hole": 538.67, "LAK, whole hole": 538.37}}, "change_from_the_perfect_film_eV": {"edge": {"r²SCAN, whole hole": 0.84, "r²SCAN, half a hole": 0.7, "LAK, whole hole": 0.83}, "mean energy": {"r²SCAN, whole hole": -0.38, "r²SCAN, half a hole": -0.25, "LAK, whole hole": -0.4}}, "run_times": ["r²SCAN ground state, with core levels and field gradients, in VASP, 2 runs (173 to 174 atoms): 565 to 928 s each on 16 vCPUs (AMD EPYC, Intel Xeon).", "r²SCAN single point with a core hole, and its absorption at that density, in VASP, 2 runs (173 to 174 atoms): 2,205 to 2,659 s each on 16 vCPUs (AMD EPYC).", "r²SCAN single point with half a core hole, and its absorption at that density, in VASP, 2 runs (173 to 174 atoms): 2,125 to 2,153 s each on 16 vCPUs (Intel Xeon).", "LAK single point with a core hole, and its absorption at that density, in VASP, 2 runs (173 to 174 atoms): 2,198 to 3,966 s each on 16 vCPUs (AMD EPYC, Intel Xeon).", "LAK ground state, with core levels and field gradients, in VASP, 2 runs (173 to 174 atoms): 824 to 927 s each on 16 vCPUs (AMD EPYC)."]}